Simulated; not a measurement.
{"formula": "GaSnBi", "space_group": "I4mm", "property": "relaxed structure and formation energy", "method": {"name": "r²SCAN+rVV10", "program": "dft", "known_error": "On compounds with a large volume per atom in our tests, it missed measured formation enthalpies by 0.06 eV per atom and volumes by 1.7% on average. Its competing phases and elements may have used one too. Put on one zero, their energies agreed within 0.13 meV per atom in nine of ten, but about one magnetic run in fifty ended in another state."}, "notes": ["The values with spin–orbit coupling rest on a further run, with no atom moved. All the others leave it out.", "The hull is built from a list of measured and predicted phases of these elements, in the same method. Most of those were relaxed by a learned potential and then loosely by DFT, which in a few left the potential's cell as it was.", "Without spin–orbit coupling, which lowers free atoms of Tl, Pb, Bi and Po, the cohesive energy is too high.", "The states at the Fermi level are averaged over about 0.1 eV.", "Our list of phases has no other structure of this formula, so none was compared."], "values": {"formation_energy_eV_per_atom": 0.185, "energy_above_hull_meV_per_atom": 185, "cohesive_energy_eV_per_atom": 2.83, "band_gap_eV": 0.0, "states_at_fermi_level_per_eV_per_atom": 0.43, "unenhanced_sommerfeld_coefficient_mJ_per_K2_per_mol_of_atoms": 1.01, "density_g_per_cm3": 8.68, "volume_Å3_per_atom": 25.33, "magnetic_order": "none", "formation_energy_with_spin_orbit_eV_per_atom": 0.192, "band_gap_with_spin_orbit_eV": 0.0, "states_at_fermi_level_with_spin_orbit_per_eV_per_atom": 0.48, "dimensions_of_bonding": 3, "is_polar": true, "nearest_neighbours_Å": {"Ga–Sn": 3.0, "Ga–Bi": 3.13}, "neighbours": {"Ga": "4 Sn at 3.00 Å and 4 Bi at 3.13 Å", "Sn": "4 Ga at 3.00 Å, 5 Bi (1 at 3.53 and 4 at 3.56 Å) and 4 Sn at 3.54 Å", "Bi": "4 Ga at 3.13 Å, 5 Sn (1 at 3.53 and 4 at 3.56 Å) and 4 Bi at 3.54 Å"}, "shortest_distances_of_other_pairs_Å": {"Ga–Ga": 3.54}, "lowest_mixture_of_other_formulas": [{"formula": "Bi", "share_of_atoms": 0.333}, {"formula": "Ga", "share_of_atoms": 0.333}, {"formula": "Sn", "share_of_atoms": 0.333}], "energy_above_that_mixture_meV_per_atom": 185}, "structure": {"cell": {"a": 3.539, "c": 12.138}, "sites": [["Ga", "2a", 0, 0, 0], ["Sn", "2a", 0, 0, 0.3641], ["Bi", "2a", 0, 0, 0.6551]], "relaxed_in": "r²SCAN+rVV10", "before_relaxation": {"source": "a calculated one from the Alexandria database", "space_group": "I4mm", "cell": {"a": 3.561, "c": 12.421}, "sites": [["Ga", "2a", 0, 0, 0], ["Sn", "2a", 0, 0, 0.3569], ["Bi", "2a", 0, 0, 0.6621]]}}, "notes_on_the_results": {"notes": ["DFT reaches this structure both by itself and after a learned potential has taken the relaxation's first steps. No distortion of lower symmetry was looked for, except any that an order of spins or orbitals brings, so the crystal may be unstable against one.", "The formation energy is relative to α-Ga, grey Sn and rhombohedral Bi.", "No lower state came from starting with parallel or opposed spins."]}, "run_times": {"relaxation_and_ground_state": ["The learned potential PET-MAD, first guess at the structure, which DFT may not use (3 atoms): 18 s on 4 vCPUs (AMD EPYC).", "r²SCAN+rVV10 single point, 9 runs: from 5 s (3 atoms, 147 k-points, spin-polarised) to 12 s (3 atoms, 576 k-points, light settings) on 4 vCPUs, summing to 62 s.", "r²SCAN+rVV10 single point (6 atoms, 288 k-points, spin-polarised, light settings): 7 s on 16 vCPUs (AMD EPYC).", "r²SCAN+rVV10 relaxation, 4 runs (3 atoms): from 7 s (243 k-points, 5 steps) to 83 s (3,087 k-points, 7 steps) on 4 vCPUs (Intel Xeon), summing to 2.1 min.", "r²SCAN+rVV10 single point with band energies (3 atoms, 576 k-points, bands at 256 k-points): 11 s on 4 vCPUs (Intel Xeon 6975P-C).", "r²SCAN+rVV10 single point with density of states (3 atoms, 1,944 k-points): 10 s on 4 vCPUs (AMD EPYC 9R45).", "r²SCAN+rVV10+SOC single point with density of states (3 atoms, 1,944 k-points): 32 s on 4 vCPUs (Intel Xeon 6975P-C).", "Together these used 19 vCPU-minutes."]}}